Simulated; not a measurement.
{"formula": "ScAg2Al", "space_group": "Fm-3m", "property": "phonon-limited electrical resistivity", "method": {"name": "Harmonic phonons and their coupling to the electrons by linear response in r²SCAN, without spin–orbit coupling, and then the Boltzmann equation, whose result our own script scales to the converged plasma energy", "program": "dft", "known_error": "In our tests it gave 0.35 to 1.6 times the measured resistivities of 37 compounds, and typically 0.85 times."}, "notes": ["The mesh of phonons stands for a supercell 14 Å wide. The electrons' smearing of 0.4 eV, with which the phonons were calculated, can hide a weak charge-density wave. For the sums over the Fermi surface, the phonons and their coupling were interpolated onto a much denser mesh.", "The wire is a square one along an edge of the cubic cell, whose walls scatter every electron diffusely. Wires in other directions may differ: in our two tests on cubic metals, they gave up to 7% more in NiAl, and about twice as much in ReO₃.", "In our tests on 20 superconductors, λ in r²SCAN was typically 1.5 times the value inferred from experiment."], "values": {"resistivity_300K_microohm_cm": 18, "resistivity_rise_300K_percent_per_K": 0.36, "resistivity_77K_microohm_cm": 3.2, "resistivity_of_8nm_wire_along_best_of_three_axes_300K_microohm_cm": 29, "current_weighted_mean_free_path_300K_nm": 8.8, "drude_lifetime_300K_fs": 12, "electronic_thermal_conductivity_by_wiedemann_franz_300K_W_per_m_K": 42, "plasma_energy_eV": 4.9, "root_mean_square_fermi_speed_1e6_m_per_s": 0.64, "states_of_both_spins_at_fermi_level_per_eV_per_atom": 0.39, "electron_phonon_coupling_lambda": 0.32, "transport_electron_phonon_coupling": 0.35, "phonon_energy_below_which_half_of_the_transport_coupling_lies_meV": 9.2, "phonon_energy_below_which_half_of_the_resistivity_at_77K_lies_meV": 7.4}, "structure": {"cell": {"a": 6.559}, "sites": [["Sc", "4a", 0, 0, 0], ["Ag", "8c", 0.25, 0.25, 0.25], ["Al", "4b", 0.5, 0.5, 0.5]], "relaxed_in": "r²SCAN", "starting_structure": "a measured one from the Crystallography Open Database"}, "ground_state": {"method": "r²SCAN", "program": "dft", "energy_above_hull_meV_per_atom": 0, "magnetic_order": "none"}, "notes_on_the_results": {"notes": ["In μΩ cm, the resistivity is 1207 times the transport coupling, λ_tr, over the square of the plasma energy in eV, times 0.97 for how fully 300 K excites the phonons, and times 1.01 for the rest: the current favours the states that scatter least, and the bands change within kT of the Fermi level. The rise with temperature and the value at 77 K are by Ziman's formula, which at 77 K lay 10 to 80% above the full Boltzmann equation in our tests.", "The mean free path isn't scaled to the converged plasma energy, and its convergence with the mesh for the Fermi surface wasn't checked. With an eighth of the points on the mesh for the Fermi surface, the resistivity comes out 5% lower, and the wire's differs by 5%. That is usually mostly the coarser mesh's own error, and no error bar. The density of states on the mesh for the Fermi surface is 3% below the converged one, so λ is probably about as much too low. The figure that is given for the states at the Fermi level is the converged one, and not the mesh's. The phonons' own mesh wasn't refined. The phonons were calculated directly at none of the wavevectors that would double the primitive cell, so an instability there could be missed."]}, "run_times": {"this_property": ["r²SCAN single point (4 atoms, 5×5×5 k-mesh): 4 s on 4 vCPUs (AMD EPYC).", "r²SCAN relaxation, 2 runs (4 atoms): 5 s (8×8×8 k-mesh, 3 steps) and 9 s (14×14×14 k-mesh, 2 steps) on 4 vCPUs (AMD EPYC).", "r²SCAN DFPT electron–phonon coupling with its ground state, Boltzmann resistivity and Eliashberg equations (4 atoms, 9×9×9 k-mesh, 3×3×3 q-mesh, 22×22×22 fine k- and q-mesh): 10 min on 16 vCPUs (AMD EPYC).", "Together these used 2.8 vCPU-hours."]}}